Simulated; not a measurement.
{"formula": "Rb2PaWO6", "space_group": "Fm-3m", "property": "magnetic ground state among collinear orders", "method": {"name": "r²SCAN", "program": "dft", "known_error": "On oxides and halides that come out as metals without a U in our tests, it told rightly whether a magnet has a net moment or is an antiferromagnet in 25 of 44, and gave moments to 32 of 38 that have no magnetic order. Its competing phases and elements may have used any of our builds. Put on one zero, their energies agreed within 0.13 meV per atom in nine of ten, but about one magnetic run in fifty ended in another state."}, "notes": ["The moments are spins alone, and a site's is that within a sphere whose radius is about 0.4 of its atom's shortest bond. That holds only a third to three quarters of a 4d or 5d ion's spin.", "The values with spin–orbit coupling rest on a further run, with no atom moved and the spins started along c. All the others leave it out.", "The polarisation is averaged over about 0.1 eV.", "Few compounds of Pa have been made, so a missing competing phase is likelier than usual.", "Without a U, r²SCAN can turn an insulating oxide or halide with moments into a metal.", "The magnetic orders were compared without spin–orbit coupling, which is strong on W, and can change which is lowest.", "r²SCAN can give a metal moments that are too large, or that the real one lacks, and can choose the wrong order."], "caution": "Some of these results are doubtful; see the notes after them.", "values": {"magnetic_order": "ferromagnetic", "kind_of_order_is_decided_in_this_method": true, "net_moment_μB_per_formula_unit": 1.0, "magnetisation_T": 0.08, "site_moments_μB": {"Pa": 0.18, "W": 0.36}, "spin_polarisation_at_fermi_level_percent": 100, "whole_band_gap_of_the_insulating_spin_eV": 3.48, "with_spin_orbit": {"sizes_of_spin_moments_μB": {"Pa": 0.16, "W": 0.34}, "net_spin_moment_μB_per_formula_unit": 0.92}, "without_it_on_the_same_k_points": {"sizes_of_spin_moments_μB": {"Pa": 0.19, "W": 0.35}, "net_spin_moment_μB_per_formula_unit": 1.0}, "list_of_orders": [{"order": "parallel spins", "energy_meV_per_magnetic_atom": 0}, {"order": "spins opposed in 1/3 of the W–W pairs at 5.92 Å (0.1 μB on Pa)", "energy_meV_per_magnetic_atom": 17.4}, {"order": "spins opposed in half of the W–W pairs at 5.92 Å (no moment on Pa)", "energy_meV_per_magnetic_atom": 26}]}, "structure": {"cell": {"a": 8.367}, "sites": [["Rb", "8c", 0.25, 0.25, 0.25], ["Pa", "4a", 0, 0, 0], ["W", "4b", 0.5, 0.5, 0.5], ["O", "24e", 0.2643, 0, 0]], "relaxed_in": "r²SCAN", "starting_structure": "a calculated one from the Alexandria database"}, "ground_state": {"method": "r²SCAN", "program": "dft", "energy_above_hull_meV_per_atom": 88}, "notes_on_the_results": {"notes": ["By their coarse meshes of k-points, the list's energies can be several meV off.", "The crystal's relaxation began in space group I4/mmm with 10 atoms in the primitive cell, and ended within 0.03 Å of the higher symmetry of space group Fm-3m.", "The pairs that O bridges at over 140° are Pa–O–W at 4.18 Å (180°).", "This is the lowest state found from 15 collinear starts. The list's distances and energies, per Pa or W atom, are from rougher runs with fewer k-points, on the structure relaxed from parallel spins. With the two compared states relaxed and with the full k-points, the best other state of short period (spins opposed in half of the W–W pairs at 5.92 Å) lies 21 meV per Pa or W atom higher. An order that turns over less often, as with two layers up and two down, or unevenly, as with one spin in four, lies closer to parallel spins, at +16.2 meV per Pa or W atom with the full k-points, but isn't counted as the best other state. The list leaves out further states, from +38 up.", "The W ions lie on a symmetry axis and, by a rough count from the net moment, may have their d level partly filled. Uniform strains that split it led to no clearly lower state, but no run started from a Jahn–Teller distortion that alternates from ion to ion. So r²SCAN could have missed a gap that needs such a distortion, or an order of the orbitals or charges.", "It is a half-metal, with its gap in the minority spin."]}}